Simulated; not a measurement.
{"formula": "C13H16BNO2", "space_group": "C2/c", "property": "band gap under pressure", "method": {"name": "r²SCAN+rVV10, from cells of slightly less and more volume with the shape and atoms relaxed, at 0 K", "program": "dft", "known_error": "In our tests of r²SCAN on nine mostly stiff crystals without moments, the gap's dE/d ln V was on average 1.0 eV from the measured one and its dE/dP 7 meV per GPa, though a soft crystal's error per GPa can be many times that."}, "notes": ["Its molecules, chains or layers are only weakly bound to one another, so the modulus, and any slope per GPa, is rough.", "The remaining notes are on the crystal's structure and ground state.", "In a crystal of molecules, the gap in r²SCAN+rVV10 was typically 35 to 45% narrower than by G₀W₀ in our tests."], "caution": "Some of these results are doubtful; see the notes after them.", "values": {"gap_slope_with_pressure_meV_per_GPa": -105, "gap_slope_with_log_volume_eV": 0.81, "least_direct_gap_slope_with_log_volume_eV": 1.03, "hydrostatic_bulk_modulus_GPa": 7.7}, "structure": {"cell": {"a": 10.851, "b": 13.241, "c": 10.042, "beta": 120.77}, "sites": [["C", "4e", 0, 0.0821, 0.25], ["C", "4e", 0, 0.2925, 0.25], ["C", "4e", 0, 0.8895, 0.25], ["C", "8f", 0.0755, 0.2381, 0.3887], ["C", "8f", 0.0763, 0.1336, 0.3905], ["C", "8f", 0.0786, 0.4283, 0.8213], ["C", "8f", 0.1014, 0.3622, 0.9548], ["C", "8f", 0.1917, 0.4063, 0.7785], ["H", "8f", 0.0343, 0.3872, 1], ["H", "8f", 0.0758, 0.2837, 0.9173], ["H", "8f", 0.1349, 0.2786, 0.4972], ["H", "8f", 0.1365, 0.0917, 0.4975], ["H", "8f", 0.1775, 0.4527, 0.6816], ["H", "8f", 0.1888, 0.3268, 0.7482], ["H", "8f", 0.2135, 0.3659, 0.0479], ["H", "8f", 0.2025, 0.0785, 0.1209], ["B", "4e", 0, 0.4098, 0.25], ["O", "8f", 0.0985, 0.4661, 0.3727], ["N", "4e", 0, 0.9779, 0.25]], "relaxed_in": "r²SCAN+rVV10", "starting_structure": "a measured one from the Crystallography Open Database"}, "ground_state": {"method": "r²SCAN+rVV10", "program": "dft", "energy_above_hull_meV_per_atom": 209, "band_gap_eV": 3.9, "magnetic_order": "none"}, "notes_on_the_results": {"notes": ["With 2% less and more volume (steps of 0.02 in ln V), and the shape and atoms relaxed, the pressure changes by +0.17 and −0.14 GPa, which is a bulk modulus of 7.7 GPa. Each 1% of volume changes a by 0.16%, b by 0.17% and c by 0.40%, and the angles too.", "The r²SCAN+rVV10 gap changes by −16 meV when squeezed and by +16 meV when stretched, so dE/d ln V is 0.81 eV and dE/dP is −105.5 meV per GPa.", "The least direct gap changes by −22 meV when squeezed and by +19 meV when stretched, so its dE/d ln V is 1.03 eV and its dE/dP is −133.4 meV per GPa.", "A slope of under 1 eV in the volume is within the method's error, so even its sign is unsure.", "The remaining notes are on the crystal's structure and ground state.", "Its volume ends 7% smaller than in the measured structure from which it began. The calculation leaves out thermal and zero-point expansion."]}, "run_times": {"this_property": ["r²SCAN+rVV10 relaxation in a fixed cell, 9 runs (66 atoms, 75 k-points): from 15 s (3 steps) to 95 s (8 steps) on 16 vCPUs, summing to 8.8 min.", "r²SCAN+rVV10 single point with band energies, 3 runs (66 atoms, 3×3×3 k-mesh): from 8 s (bands at 42 k-points) to 31 s (bands at 37 k-points) on 16 vCPUs, summing to 64 s.", "Together these used 2.6 vCPU-hours."]}}